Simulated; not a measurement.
{"formula": "Pd2InGe", "space_group": "P2_1/m", "property": "plasma frequency and Fermi velocity", "method": {"name": "r²SCAN", "program": "The DFT code and BoltzTraP2 26.3.1", "known_error": "In our tests on 28 metals, its plasma frequencies missed the measured ones by 13% in the median and were mostly too high, most of all in the magnets Fe and FeSn, at 1.7 and 2.6 times the measured."}, "notes": ["BoltzTraP2 interpolated the bands from 2984 irreducible k-points. The sums over the Fermi surface are at 300 K, without spin–orbit coupling. The plasma frequency is Drude's, unscreened. All electrons are taken to have one mean free path λ, which isn't calculated. Correlations that make electrons heavier are left out."], "values": {"plasma_frequency_eV": 6.09, "rms_fermi_velocity_1e5_m_per_s": 8.06, "resistivity_times_mean_free_path_1e-16_ohm_m2": 11.7, "lowest_plasma_frequency_eV": 4.91, "highest_plasma_frequency_eV": 7.42, "resistivity_times_mean_free_path_along_best_axis_1e-16_ohm_m2": 8.08, "resistivity_times_mean_free_path_along_worst_axis_1e-16_ohm_m2": 16.9}, "structure": {"cell": {"a": 3.991, "b": 5.546, "c": 6.603, "beta": 95.73}, "sites": [["Pd", "4f", 0.2142, 0.0009, 0.2088], ["In", "2e", 0.2506, 0.25, 0.5792], ["Ge", "2e", 0.6988, 0.25, 0.1034]], "relaxed_in": "r²SCAN", "starting_structure": "a calculated one from the Alexandria database"}, "ground_state": {"method": "r²SCAN", "program": "dft", "energy_above_hull_meV_per_atom": 53, "magnetic_order": "none"}, "notes_on_the_results": {"notes": ["The plasma frequency is 7.42 eV at 12° from a, 5.67 at 12° from the normal to the ab plane and 4.91 along b, with a root mean square of 6.09. On their own k-mesh, these sums have 0.40 states per eV and atom at the Fermi level.", "The resistivity times λ is 8.08 × 10⁻¹⁶ Ω m² at 11° from a, 13.5 at 11° from the normal to the ab plane and 16.9 along b, with a harmonic mean of 11.7."]}, "run_times": {"this_property": ["r²SCAN single point with band energies, 9 runs (8 atoms, 300 k-points): from 11 s (bands at 144 k-points) to 21 s (bands at 995 k-points) on 16 vCPUs (AMD EPYC), summing to 2.5 min.", "BoltzTraP2, band interpolation and Boltzmann transport, 4 runs (8 atoms, 6 bands): from 10 s (396 irreducible k-points) to 39 s (2,984 irreducible k-points) on 4 vCPUs (AMD EPYC), summing to 73 s.", "Together these used 44 vCPU-minutes."]}}